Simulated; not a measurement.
{"material": "amorphous In₀.₉Er₀.₁O₁.₅ on monolayer WS₂", "family": "amorphous insulators on monolayer channels", "design": {"channel": "WS2", "host": "In", "guest": "Er", "share": 0.1, "nitrogen": 0}, "what": "one periodic stack of amorphous In₀.₉Er₀.₁O₁.₅ and monolayer WS₂, with two interfaces", "formula": "Er5In45W12H8O79S24", "method": "A stack is periodic, with one perfect trigonal prismatic sheet of 12 formula units between the two faces of a film of the insulator. The film was melted and quenched alone by the learned potential PET-MAD, with every mass set to 25 u, and four hydrogens on each face, which extra anions balance (two H₂O in an oxide). Restraints kept it within 21 Å, the anions apart, and each hydrogen on an anion near its face. That potential, with D3's dispersion, laid the sheet on the film and set the stack's height. Then r²SCAN+rVV10 relaxed its atoms for up to about eight steps at Γ, and r²SCAN at one other k-point lined up the sheet and the film's middle by the potentials at their atoms. The insulator's edges are medians over 6 cells of the glass alone, which PET-MAD quenched and r²SCAN relaxed. They are from PBE0 with 1/ε∞ of exact exchange, in one snapshot of PET-MAD's zero-point and 300 K vibrations. The sheet is cut from the 2H crystal, as r²SCAN+rVV10 relaxes that. Its edges are the free sheet's in HSE06, each moved as spin–orbit coupling moves r²SCAN's. The code is our DFT code, but for the crystal, the spin–orbit shifts and the glass's ε∞, which are VASP's.", "check_against_measurements": {"summary": "This method failed its check, against 20 barriers for holes by photoemission on MoS₂ and WS₂ of one or more layers. A change of insulator was 1.31 eV off (root mean square), where 0.5 was allowed and predicting no change gives 1.28. The values were 1.0 eV off, and the worst, one each of TiO₂ and ZnO, 2.5 eV. Three changes of channel on silica were 0.95 eV off, against 0.57. Six conduction edges by internal photoemission were from 0.4 eV too low to 1.4 eV too high. These figures are from before hydrogen was tethered to the anions in the melt. The channel's gap, which the barrier for electrons subtracts, is unchecked, as are the density, the permittivity and the bonds.", "properties": {}}, "known_limit": "Where our DFT code holds a lanthanide's 4f shell in the core, it uses pslibrary's PAW files with an added f projector. That projector was set by agreement with VASP, so a repeat in VASP isn't wholly independent.", "caveats": ["The barriers rest on the dipoles of the film's faces, which the potential and the assumed amount of hydrogen set, and the standard errors leave that out. The potential feels no long-range field, and nothing keeps a film unpolarised. So a stack's barriers are for the film's middle, between faces whose own can differ by 2 eV. An insulator that is grown on a sheet may meet it quite differently, and its screening of the sheet's gap isn't included.", "A stack has a gap if r²SCAN gives it over 0.3 eV at its one k-point. The others are averaged in, and the mean is unsound if they are the majority.", "The learned potential treated Er as Y. DFT has Er with its 4f shell in the core, so the edges leave out any 4f levels.", "By our own rule, a cell is partly crystallised if its cations' strongest Bragg peak is over half a perfect crystal's. Glassy ones have 0.15 to 0.4 of it, and some lie between.", "The hybrid's gaps of these glasses can miss those of real films by about 2 eV either way. Silica's is 9.9 eV against a measured 8.9 (Afanas'ev and Stesmans, 2000).", "The quick quench leaves defects in some films, such as molecules of water, or silicon with under four anions."], "this_stack": {"electron_barrier_ev": -0.597, "hole_barrier_ev": 1.217, "r2scan_gap_at_one_k_point_ev": 1.742}, "mean_of_all_stacks": {"electron_barrier_ev": -0.679, "hole_barrier_ev": 1.299, "percent_with_a_gap": 100.0}, "partly_crystallised": false, "strongest_bragg_peak_of_the_cations": 0.247, "closest_pair_across_without_hydrogen": {"atoms": "S–In", "angstrom": 2.73}, "hydrogens_on_no_anion": 0, "oxygens_with_two_or_more_hydrogens": 0, "quench_ps": 15.3, "structure_from_learned_potential": {"lattice_angstrom": [[10.97, 0.0, 0.0], [-5.485, 9.5, 0.0], [0.0, 0.0, 24.883]], "sites_fractional": [["W", 0.1904, 0.6557, 0.0522], ["S", 0.8575, 0.3234, 0.9889], ["S", 0.8581, 0.3241, 0.1149], ["W", 0.357, 0.99, 0.0529], ["S", 0.0247, 0.6573, 0.9893], ["S", 0.0236, 0.6557, 0.1148], ["W", 0.1908, 0.1563, 0.0526], ["S", 0.8588, 0.8234, 0.9891], ["S", 0.8573, 0.8226, 0.1153], ["W", 0.3576, 0.4903, 0.0515], ["S", 0.0248, 0.1569, 0.9897], ["S", 0.0241, 0.1574, 0.1151], ["W", 0.5258, 0.8233, 0.0518], ["S", 0.191, 0.4907, 0.9889], ["S", 0.1902, 0.4884, 0.1139], ["W", 0.5253, 0.324, 0.0517], ["S", 0.1914, 0.9909, 0.9905], ["S", 0.1907, 0.9902, 0.116], ["W", 0.691, 0.6564, 0.052], ["S", 0.3565, 0.3222, 0.9891], ["S", 0.3587, 0.3241, 0.1141], ["W", 0.8584, 0.9893, 0.052], ["S", 0.5245, 0.6569, 0.9889], ["S", 0.5236, 0.6562, 0.1148], ["W", 0.6929, 0.1565, 0.0522], ["S", 0.3575, 0.8236, 0.9895], ["S", 0.3586, 0.8229, 0.114], ["W", 0.8572, 0.4896, 0.052], ["S", 0.5247, 0.1539, 0.9906], ["S", 0.5261, 0.158, 0.1143], ["W", 0.0244, 0.8235, 0.0526], ["S", 0.6913, 0.49, 0.9888], ["S", 0.6916, 0.4902, 0.1148], ["W", 0.0239, 0.3233, 0.0517], ["S", 0.6921, 0.9901, 0.9889], ["S", 0.6928, 0.9899, 0.1144], ["O", 0.6426, 0.3219, 0.7884], ["In", 0.1756, 0.4615, 0.2785], ["O", 0.5087, 0.5495, 0.5484], ["O", 0.6542, 0.6175, 0.259], ["In", 0.9386, 0.2459, 0.6081], ["O", 0.2001, 0.8076, 0.5216], ["In", 0.3031, 0.3516, 0.6877], ["In", 0.5486, 0.8041, 0.7986], ["O", 0.5082, 0.4834, 0.4305], ["O", 0.3201, 0.646, 0.7991], ["In", 0.3743, 0.3091, 0.2843], ["In", 0.6135, 0.2352, 0.5834], ["In", 0.7489, 0.8085, 0.4483], ["In", 0.7015, 0.5354, 0.3908], ["O", 0.3349, 0.4545, 0.3277], ["O", 0.8267, 0.7898, 0.5367], ["In", 0.2686, 0.8155, 0.8185], ["In", 0.5531, 0.2043, 0.3683], ["In", 0.0455, 0.0707, 0.7268], ["O", 0.9397, 0.5935, 0.5467], ["In", 0.7268, 0.0445, 0.5147], ["In", 0.2018, 0.4221, 0.81], ["O", 0.2061, 0.6108, 0.2159], ["O", 0.419, 0.1686, 0.4377], ["O", 0.8581, 0.616, 0.7385], ["In", 0.8569, 0.4809, 0.8036], ["O", 0.2539, 0.1437, 0.7072], ["O", 0.4784, 0.9082, 0.8484], ["O", 0.5627, 0.0159, 0.221], ["O", 0.3377, 0.1232, 0.3269], ["O", 0.9218, 0.4, 0.7414], ["O", 0.0074, 0.1893, 0.7802], ["In", 0.1752, 0.9815, 0.2752], ["In", 0.8452, 0.4625, 0.6766], ["In", 0.3032, 0.4405, 0.4133], ["O", 0.1235, 0.5977, 0.322], ["O", 0.8758, 0.4857, 0.2171], ["In", 0.5764, 0.124, 0.8335], ["O", 0.2663, 0.8568, 0.2739], ["O", 0.4979, 0.4082, 0.7235], ["O", 0.0098, 0.3097, 0.3257], ["In", 0.2152, 0.6728, 0.4572], ["O", 0.0659, 0.9201, 0.6411], ["In", 0.2635, 0.1254, 0.855], ["O", 0.0542, 0.6248, 0.6589], ["Er", 0.274, 0.6399, 0.6998], ["O", 0.0561, 0.6119, 0.8417], ["In", 0.6694, 0.0481, 0.2966], ["O", 0.5398, 0.0431, 0.5371], ["O", 0.8577, 0.5854, 0.3258], ["O", 0.4899, 0.2423, 0.8812], ["O", 0.3574, 0.7723, 0.6208], ["O", 0.7425, 0.3678, 0.4122], ["O", 0.242, 0.8103, 0.7357], ["O", 0.0104, 0.8941, 0.7669], ["O", 0.3712, 0.0702, 0.7992], ["In", 0.3399, 0.8067, 0.3487], ["In", 0.0644, 0.146, 0.4822], ["Er", 0.548, 0.9591, 0.6591], ["In", 0.3605, 0.0088, 0.4969], ["O", 0.0633, 0.0543, 0.8824], ["In", 0.5834, 0.6233, 0.6972], ["O", 0.6911, 0.7254, 0.3683], ["O", 0.297, 0.4084, 0.2243], ["O", 0.1557, 0.1598, 0.2602], ["O", 0.0246, 0.4958, 0.4378], ["O", 0.5222, 0.7846, 0.7133], ["O", 0.1298, 0.9962, 0.4789], ["Er", 0.8671, 0.9162, 0.6118], ["O", 0.792, 0.1984, 0.8366], ["In", 0.0472, 0.6519, 0.2509], ["In", 0.5493, 0.4409, 0.8153], ["In", 0.708, 0.4378, 0.2643], ["O", 0.3415, 0.6468, 0.4015], ["O", 0.7648, 0.9083, 0.8248], ["O", 0.8158, 0.2579, 0.5367], ["In", 0.976, 0.1139, 0.3531], ["In", 0.8273, 0.1847, 0.744], ["In", 0.4563, 0.3453, 0.4938], ["O", 0.6728, 0.4194, 0.6306], ["O", 0.2578, 0.8653, 0.4155], ["O", 0.7592, 0.5728, 0.85], ["O", 0.4516, 0.0973, 0.6459], ["O", 0.3845, 0.175, 0.5504], ["In", 0.2133, 0.0402, 0.3986], ["Er", 0.8453, 0.7895, 0.2963], ["In", 0.2619, 0.09, 0.6203], ["O", 0.7246, 0.2616, 0.3095], ["In", 0.0527, 0.7836, 0.7064], ["O", 0.8734, 0.0375, 0.4362], ["O", 0.5046, 0.2821, 0.2266], ["O", 0.0064, 0.8175, 0.2376], ["O", 0.8147, 0.9841, 0.2999], ["O", 0.5309, 0.0039, 0.36], ["O", 0.746, 0.7075, 0.6448], ["O", 0.6077, 0.0724, 0.7406], ["Er", 0.4764, 0.1895, 0.7275], ["O", 0.6654, 0.9172, 0.5958], ["O", 0.2081, 0.2494, 0.6145], ["O", 0.0764, 0.343, 0.8784], ["O", 0.398, 0.548, 0.6479], ["O", 0.1921, 0.4234, 0.7278], ["O", 0.2502, 0.3409, 0.4942], ["In", 0.9251, 0.4352, 0.3577], ["In", 0.9988, 0.7827, 0.5026], ["O", 0.937, 0.0977, 0.5509], ["O", 0.2876, 0.6155, 0.5261], ["In", 0.7098, 0.5791, 0.5741], ["O", 0.5624, 0.389, 0.3308], ["In", 0.8229, 0.757, 0.8056], ["In", 0.1479, 0.6491, 0.583], ["O", 0.0392, 0.9516, 0.345], ["O", 0.6017, 0.8424, 0.485], ["In", 0.9209, 0.1105, 0.8569], ["O", 0.8539, 0.6922, 0.4408], ["O", 0.1089, 0.4419, 0.6039], ["O", 0.7641, 0.2322, 0.6478], ["O", 0.2069, 0.9044, 0.8811], ["O", 0.6045, 0.6451, 0.7829], ["O", 0.6569, 0.4003, 0.5217], ["O", 0.3331, 0.3392, 0.8281], ["O", 0.4773, 0.7844, 0.2893], ["In", 0.494, 0.7424, 0.5578], ["In", 0.8492, 0.4275, 0.4886], ["In", 0.5257, 0.6371, 0.3148], ["In", 0.3827, 0.8084, 0.2207], ["O", 0.1608, 0.2152, 0.4012], ["In", 0.2862, 0.4402, 0.5714], ["O", 0.9031, 0.0884, 0.6753], ["H", 0.3558, 0.4873, 0.2015], ["H", 0.1423, 0.185, 0.2244], ["H", 0.5429, 0.0917, 0.2148], ["H", 0.4918, 0.3109, 0.1914], ["H", 0.0245, 0.3916, 0.8835], ["H", 0.5168, 0.273, 0.9176], ["H", 0.1079, 0.8719, 0.8856], ["H", 0.0364, 0.632, 0.8774]]}, "structure_after_r2scan": {"lattice_angstrom": [[10.97, 0.0, 0.0], [-5.485, 9.5, 0.0], [0.0, 0.0, 24.883]], "sites_fractional": [["W", 0.2598, 0.6918, 0.0501], ["S", 0.9281, 0.3607, 0.9887], ["S", 0.9302, 0.3613, 0.1152], ["W", 0.4282, 0.0278, 0.0519], ["S", 0.0924, 0.6926, 0.988], ["S", 0.0948, 0.6936, 0.1141], ["W", 0.2609, 0.193, 0.0516], ["S", 0.9287, 0.8601, 0.9876], ["S", 0.9274, 0.8599, 0.1143], ["W", 0.429, 0.5288, 0.0498], ["S", 0.0958, 0.1941, 0.9882], ["S", 0.0943, 0.1933, 0.1145], ["W", 0.596, 0.8602, 0.0506], ["S", 0.2606, 0.5262, 0.9866], ["S", 0.263, 0.5275, 0.1126], ["W", 0.5966, 0.3608, 0.0512], ["S", 0.2612, 0.0267, 0.9891], ["S", 0.2606, 0.0266, 0.1153], ["W", 0.7617, 0.6933, 0.0508], ["S", 0.4282, 0.3601, 0.9884], ["S", 0.4289, 0.3625, 0.113], ["W", 0.9291, 0.0267, 0.0509], ["S", 0.5967, 0.6952, 0.987], ["S", 0.5948, 0.6935, 0.1138], ["W", 0.7637, 0.194, 0.0521], ["S", 0.4281, 0.8614, 0.988], ["S", 0.4258, 0.8562, 0.1129], ["W", 0.9273, 0.5264, 0.052], ["S", 0.5975, 0.1926, 0.9894], ["S", 0.5969, 0.1948, 0.1146], ["W", 0.0941, 0.8601, 0.0514], ["S", 0.7623, 0.5266, 0.9879], ["S", 0.7613, 0.5275, 0.1147], ["W", 0.0955, 0.3604, 0.051], ["S", 0.7634, 0.0282, 0.9877], ["S", 0.7626, 0.0258, 0.1143], ["O", 0.6105, 0.3115, 0.7936], ["In", 0.1613, 0.4489, 0.2779], ["O", 0.4918, 0.5383, 0.5489], ["O", 0.642, 0.6065, 0.2605], ["In", 0.9184, 0.2345, 0.609], ["O", 0.1823, 0.7974, 0.5216], ["In", 0.2828, 0.3466, 0.6866], ["In", 0.5293, 0.8062, 0.7949], ["O", 0.49, 0.472, 0.4304], ["O", 0.3, 0.6401, 0.7966], ["In", 0.3609, 0.2974, 0.2847], ["In", 0.5942, 0.2277, 0.5843], ["In", 0.7288, 0.797, 0.4495], ["In", 0.6847, 0.5228, 0.392], ["O", 0.3206, 0.4439, 0.3273], ["O", 0.8109, 0.7849, 0.5376], ["In", 0.2435, 0.8043, 0.818], ["In", 0.5384, 0.1921, 0.3691], ["In", 0.0276, 0.0675, 0.729], ["O", 0.9208, 0.5849, 0.5476], ["In", 0.7069, 0.033, 0.5175], ["In", 0.1814, 0.4156, 0.8092], ["O", 0.1979, 0.6033, 0.2146], ["O", 0.4041, 0.157, 0.4391], ["O", 0.836, 0.6065, 0.7379], ["In", 0.8282, 0.4705, 0.8039], ["O", 0.2346, 0.1389, 0.7076], ["O", 0.454, 0.8971, 0.8483], ["O", 0.5542, 0.0091, 0.2217], ["O", 0.3232, 0.1112, 0.3277], ["O", 0.8891, 0.3832, 0.7424], ["O", 0.9911, 0.1887, 0.7815], ["In", 0.1589, 0.9685, 0.2769], ["In", 0.8265, 0.4525, 0.6765], ["In", 0.2849, 0.4283, 0.4125], ["O", 0.1082, 0.5848, 0.3207], ["O", 0.8635, 0.4729, 0.2184], ["In", 0.5492, 0.1136, 0.8369], ["O", 0.2536, 0.8471, 0.2726], ["O", 0.4783, 0.402, 0.7219], ["O", 0.9971, 0.2979, 0.3267], ["In", 0.2002, 0.664, 0.4574], ["O", 0.0467, 0.909, 0.6384], ["In", 0.2371, 0.1111, 0.8553], ["O", 0.0364, 0.613, 0.6598], ["Er", 0.2581, 0.6387, 0.7001], ["O", 0.0283, 0.594, 0.8416], ["In", 0.6584, 0.0377, 0.2976], ["O", 0.5198, 0.0319, 0.5406], ["O", 0.8426, 0.5755, 0.3281], ["O", 0.4419, 0.1835, 0.892], ["O", 0.3379, 0.7686, 0.6215], ["O", 0.7269, 0.3553, 0.413], ["O", 0.2182, 0.8003, 0.7353], ["O", 0.9903, 0.8863, 0.7652], ["O", 0.3445, 0.0577, 0.7987], ["In", 0.3248, 0.7955, 0.3481], ["In", 0.0461, 0.1346, 0.4829], ["Er", 0.528, 0.9557, 0.6579], ["In", 0.3422, 0.0001, 0.4996], ["O", 0.0375, 0.0456, 0.8823], ["In", 0.5628, 0.6195, 0.6939], ["O", 0.6767, 0.7148, 0.3697], ["O", 0.2821, 0.3936, 0.2236], ["O", 0.1419, 0.1468, 0.2607], ["O", 0.0093, 0.4859, 0.4385], ["O", 0.4996, 0.7808, 0.7103], ["O", 0.1151, 0.9874, 0.4803], ["Er", 0.8499, 0.9094, 0.6124], ["O", 0.7665, 0.1899, 0.838], ["In", 0.0375, 0.6428, 0.2492], ["In", 0.5251, 0.4441, 0.8096], ["In", 0.6956, 0.4275, 0.2659], ["O", 0.3247, 0.6357, 0.4014], ["O", 0.7486, 0.9122, 0.8179], ["O", 0.798, 0.2475, 0.5363], ["In", 0.9608, 0.1005, 0.3538], ["In", 0.8014, 0.1694, 0.7464], ["In", 0.439, 0.3366, 0.4946], ["O", 0.6568, 0.4137, 0.6305], ["O", 0.2394, 0.8523, 0.4142], ["O", 0.7319, 0.57, 0.848], ["O", 0.4321, 0.0924, 0.6481], ["O", 0.3669, 0.168, 0.5518], ["In", 0.1993, 0.0293, 0.3996], ["Er", 0.8314, 0.7756, 0.299], ["In", 0.2426, 0.0826, 0.6215], ["O", 0.7123, 0.2513, 0.3104], ["In", 0.0306, 0.7741, 0.705], ["O", 0.8568, 0.0249, 0.4362], ["O", 0.4936, 0.2702, 0.2279], ["O", 0.989, 0.8037, 0.2396], ["O", 0.8003, 0.9689, 0.3007], ["O", 0.5164, 0.992, 0.3601], ["O", 0.7295, 0.7015, 0.6438], ["O", 0.5824, 0.0627, 0.7405], ["Er", 0.4535, 0.1798, 0.7297], ["O", 0.6487, 0.9092, 0.598], ["O", 0.187, 0.2408, 0.6143], ["O", 0.0579, 0.3398, 0.8786], ["O", 0.3767, 0.5436, 0.6458], ["O", 0.1747, 0.4218, 0.7266], ["O", 0.2316, 0.3308, 0.4937], ["In", 0.9111, 0.4247, 0.3578], ["In", 0.982, 0.7751, 0.5037], ["O", 0.9183, 0.0864, 0.5516], ["O", 0.2724, 0.6087, 0.527], ["In", 0.696, 0.5722, 0.5731], ["O", 0.5474, 0.3764, 0.3318], ["In", 0.8014, 0.7544, 0.8032], ["In", 0.1298, 0.6402, 0.5836], ["O", 0.0237, 0.9377, 0.3464], ["O", 0.5831, 0.8314, 0.4875], ["In", 0.8998, 0.1083, 0.8577], ["O", 0.8325, 0.6776, 0.4439], ["O", 0.0859, 0.4305, 0.6009], ["O", 0.7386, 0.2158, 0.6464], ["O", 0.1729, 0.8871, 0.8793], ["O", 0.5848, 0.6467, 0.7788], ["O", 0.6399, 0.3905, 0.5217], ["O", 0.3143, 0.3319, 0.8304], ["O", 0.4632, 0.7736, 0.2895], ["In", 0.4765, 0.7314, 0.5612], ["In", 0.8327, 0.4183, 0.489], ["In", 0.5121, 0.6273, 0.3156], ["In", 0.3741, 0.8018, 0.2203], ["O", 0.1457, 0.2023, 0.4016], ["In", 0.2651, 0.43, 0.57], ["O", 0.8842, 0.078, 0.6762], ["H", 0.3418, 0.4756, 0.2022], ["H", 0.127, 0.1705, 0.2248], ["H", 0.5338, 0.0853, 0.2171], ["H", 0.4827, 0.3004, 0.1926], ["H", 0.0076, 0.3909, 0.8818], ["H", 0.4895, 0.2653, 0.9147], ["H", 0.0732, 0.8514, 0.8837], ["H", 0.012, 0.6186, 0.8771]]}, "definitions": "The barrier for holes is the channel's valence edge less the insulator's, and that for electrons is the insulator's conduction edge less the channel's. By our own rule, the glass's valence edge passes over one filled level for every 20 anions, which in oxides usually puts it 0.2 to 0.7 eV under the highest, and with nitrogen can put it further. Its conduction edge passes over up to as many empty levels that are spread over fewer than ten atoms.", "run_times": ["r²SCAN and HSE06 on the channel in our DFT code, 2 runs (3 to 12 atoms): 22 to 28 s each on 16 vCPUs (AMD EPYC, Intel Xeon).", "melt, quench and vibrations of the glass with PET-MAD, 6 runs (115 atoms): 1,859 to 2,438 s each on 4 vCPUs (AMD EPYC).", "r²SCAN relaxation of the glass in our DFT code, 6 runs (115 atoms): 182 to 419 s each on 16 vCPUs (AMD EPYC).", "levels of the glass in our DFT code, once with HSE06 and twice with dielectric-dependent PBE0, 6 runs (115 atoms): 327 to 996 s each on 16 vCPUs (AMD EPYC, Intel Xeon).", "melt and quench of the film with PET-MAD, 16 runs (137 atoms): 881 to 2,602 s each on 4 vCPUs (AMD EPYC, Intel Xeon).", "relaxation of the sheet on the film with PET-MAD and D3, 16 runs (173 atoms): 223 to 581 s each on 4 vCPUs (AMD EPYC, Intel Xeon).", "r²SCAN+rVV10 relaxation of the stack in our DFT code, 16 runs (173 atoms): 62 to 186 s each on 16 vCPUs (AMD EPYC, Intel Xeon)."]}